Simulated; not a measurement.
{"material": "A free film of monoclinic (P2₁/c) ZrO2 with (010) faces, 6 layers of cations thick, in a 2×1 cell, at its crystal's own lattice, bare", "series": ["A free film of monoclinic (P2₁/c) ZrO2 with (010) faces, 6 layers of cations thick, at its crystal's own lattice, bare. What changes is the cell, in which a larger one allows more reconstructions.", "A free film of a compound in the phase monoclinic (P2₁/c) with (010) faces, 6 layers of cations thick, in a 2×1 cell, at its crystal's own lattice, bare. What changes is the compound."], "method": "Plane-wave PAW DFT in VASP 6.6.1, with static nuclei and a 600 eV cutoff, on a neutral periodic film of Zr24O48 with 14 Å of vacuum and a dipole correction. It was cut from the crystal's r²SCAN+rVV10 structure (indexed on a cell of 5.130, 5.234 and 5.291 Å at 90.0°, 99.1° and 90.0°), with a face of 10.259 × 5.291 Å at 80.9°. Energies are on a 1×2 k-mesh that is shifted off Γ. Levels are on a 1×2 one with Γ, which can miss a band's edge, and so are HSE06's energies, as differences from r²SCAN+rVV10's. One-shot HSE06 is HSE06's energy and levels on r²SCAN+rVV10's orbitals, without self-consistency. There is no vibrational energy, substrate or electrode. The learned potential PET-MAD, with an electrostatic term of ours, relaxed 376 arrangements of a face on 1 cut between the layers of cations, with the inside held, and then 26 whole films. With its steps, r²SCAN+rVV10 relaxed 1 structure. No larger cell was searched, and no other phase unless the film fell into it. Every atom was free, with no symmetry. The other functionals' values are single points on that structure and on its crystal's. By our own marks, a film keeps its phase if at most a twentieth of its middle layers' bonds break, as few are new, and as vectors they lie within 0.42 Å of the crystal's on average. A bond that moves by over 1.2 Å counts as broken.", "known_errors": ["r²SCAN+rVV10's bare surface energies, as means over Wulff shapes, against 17 measured on oxides, nearly all by calorimetry on powders: 28% off on average (our mark is 25%), and 7 are too large in size; the changes between them are 79% off (mark 50%), and 37 of 49 go the right way. This missed our marks. The measurements disagree too: monoclinic ZrO2 has 3.45 J/m² by its heat of solution (Radha et al., 2009), and 1.93 by that of adsorbing water (Drazin and Castro, 2015).", "r²SCAN+rVV10's shifts of the outer atoms, against 18 from diffraction on TiO2, Al2O3, MgO and ZnO: 64% off on average (our mark is 40%), and 12 are too large in size; 16 of 18 have the right sign. This missed our marks.", "The crystals' ionisation energies in HSE06, one-shot or self-consistent, against 9 from photoemission on oxides and GaN: 7% off on average (our mark is 10%), and 3 are too large in size; the changes between them are 71% off (mark 50%), and 24 of 27 go the right way. This missed our marks.", "A search with twice the effort, from another seed, found a lower form, by over 0.02 J/m², in 0 of 40 bare films that keep their phase. The largest gain was 0.00 J/m², or 0% of their mean surface energy.", "The records give the forms so found, but a film with no such start may have missed as much.", "In PBEsol, Quantum ESPRESSO's energies for each area differ from VASP's by 1.1% on average, in 82 of our bare films.", "On average over the 319 of our bare ZrO2 films that had both, one-shot HSE06 differs from self-consistent HSE06 by 0.2% in the energy for each area, +0.05 eV (+0.6%) in the ionisation energy and +0.12 eV (+2.4%) in the gap."], "thickness_at_the_crystal's_density_nm": 1.57, "r²SCAN+rVV10_phase": "Of the 84 bonds that its middle has as cut, it has broken 4, and it has made 0 new. As vectors they lie 0.29 Å from the crystal's. The coordination there is 6.5. So it keeps its phase.", "energies": {"about": "The film's energy over that of its crystal, for the area of its two faces, so it's their mean.", "surface_energy_J_per_m2": {"r²SCAN+rVV10": 1.602, "r²SCAN": 1.387, "PBEsol": 1.331, "LDA": 1.581, "one-shot HSE06": 1.295, "HSE06": 1.296, "spread_as_percent_of_the_main_value": 19}, "the_compound's_usual_phase": "monoclinic (P2₁/c)", "the_film's_energy_over_that_phase's_crystal_meV_per_cation": {"r²SCAN+rVV10": 446.5, "r²SCAN": 386.7, "PBEsol": 371.0, "LDA": 440.7, "one-shot HSE06": 361.1, "HSE06": 361.3}}, "r²SCAN+rVV10_stress": {"about": "The film's stress beyond its crystal's, as the mean of its two faces. It's positive where a face would shrink, and x is along the cell's first axis.", "surface_stress_N_per_m": {"xx": 0.88, "yy": 4.65, "xy": 0.49}}, "levels_eV": {"the_top's_vacuum_over_the_bottom's": {"r²SCAN+rVV10": 0.0, "r²SCAN": 0.0, "PBEsol": 0.0, "LDA": 0.0, "HSE06": 0.0}, "about_the_edges": "Against the vacuum beside each face. The film's own edges are its last filled and first empty levels, wherever in the film they lie. The crystal's edges are those of the bulk, placed by the mean potential at the middle layers' cations, so they leave out surface states and confinement.", "the_film's_own_edges": {"r²SCAN+rVV10": {"top": {"ionisation_energy": 8.17, "electron_affinity": 4.15}, "bottom": {"ionisation_energy": 8.17, "electron_affinity": 4.15}, "gap": 4.01}, "one-shot HSE06": {"top": {"ionisation_energy": 8.91, "electron_affinity": 3.69}, "bottom": {"ionisation_energy": 8.91, "electron_affinity": 3.69}, "gap": 5.22}, "HSE06": {"top": {"ionisation_energy": 8.93, "electron_affinity": 3.8}, "bottom": {"ionisation_energy": 8.93, "electron_affinity": 3.8}, "gap": 5.13}}, "the_crystal's_edges": {"r²SCAN+rVV10": {"top": {"ionisation_energy": 8.08, "electron_affinity": 3.94}, "bottom": {"ionisation_energy": 8.08, "electron_affinity": 3.94}, "gap": 4.14}, "one-shot HSE06": {"top": {"ionisation_energy": 8.81, "electron_affinity": 3.5}, "bottom": {"ionisation_energy": 8.81, "electron_affinity": 3.5}, "gap": 5.31}, "HSE06": {"top": {"ionisation_energy": 8.82, "electron_affinity": 3.6}, "bottom": {"ionisation_energy": 8.82, "electron_affinity": 3.6}, "gap": 5.22}}}, "r²SCAN+rVV10_structure": {"about": "Coordinations are Hoppe's effective ones, with their weighted bond lengths. An anion's charge is Bader's, with its hydrogens'. A face's anions are those down to 1.2 Å under its outer layer of cations.", "space_group_within_0.05_A": "Pc", "its_cut_leaves_two_like_faces": true, "the_crystal": {"coordination": 6.7, "bond_A": 2.143, "bader_charge_e": 2.67, "anions": ["8 O on 3 cations at 2.10 Å, -1.31 e", "8 O on 4 cations at 2.21 Å, -1.36 e"]}, "layers_of_cations_from_the_top": {"coordination": [5.2, 6.4, 6.5, 6.5, 6.4, 5.2], "bond_A": [2.092, 2.145, 2.136, 2.136, 2.145, 2.092], "bader_charge_e": [2.62, 2.66, 2.67, 2.67, 2.66, 2.62]}, "spacings_between_them_A": [2.41, 2.669, 2.598, 2.669, 2.41], "their_changes_from_the_crystal's_percent": [-7.9, 2.0, -0.7, 2.0, -7.9], "each_face's_anions_and_any_foreign_ones_inside": {"top": ["4 O on 2 cations at 1.99 Å, -1.24 e", "4 O on 4 cations at 2.24 Å, -1.38 e"], "bottom": ["4 O on 2 cations at 1.99 Å, -1.24 e", "4 O on 4 cations at 2.24 Å, -1.38 e"]}, "cell_A": [[10.259, 0.0, 0.0], [0.84, 5.224, 0.0], [0.0, 0.0, 28.9]], "fractional_positions": {"O": "0.2490 0.4987 0.7570; 0.7490 0.4987 0.7570; 0.9999 0.9945 0.7569; 0.4999 0.9945 0.7569; 0.9998 0.4985 0.6936; 0.4998 0.4985 0.6936; 0.2495 0.9943 0.6922; 0.7495 0.9943 0.6922; 0.2546 0.4903 0.6669; 0.7546 0.4903 0.6669; 0.4973 0.0133 0.6655; 0.9973 0.0133 0.6655; 0.0484 0.6077 0.6055; 0.5484 0.6077 0.6055; 0.2680 0.0209 0.5977; 0.7680 0.0209 0.5977; 0.3034 0.5384 0.5800; 0.8034 0.5384 0.5800; 0.0296 0.1404 0.5780; 0.5296 0.1404 0.5780; 0.4666 0.8449 0.5156; 0.9666 0.8449 0.5156; 0.2217 0.0312 0.5031; 0.7217 0.0312 0.5031; 0.7217 0.5312 0.4969; 0.2217 0.5312 0.4969; 0.4666 0.3449 0.4844; 0.9666 0.3449 0.4844; 0.0296 0.6404 0.4220; 0.5296 0.6404 0.4220; 0.3034 0.0383 0.4200; 0.8034 0.0383 0.4200; 0.7680 0.5208 0.4023; 0.2680 0.5208 0.4023; 0.0484 0.1076 0.3945; 0.5484 0.1076 0.3945; 0.4972 0.5132 0.3345; 0.9972 0.5132 0.3345; 0.2546 0.9902 0.3331; 0.7546 0.9902 0.3331; 0.2494 0.4942 0.3078; 0.7494 0.4942 0.3078; 0.4998 0.9984 0.3064; 0.9998 0.9984 0.3064; 0.9998 0.4941 0.2431; 0.4998 0.4941 0.2431; 0.2489 0.9985 0.2430; 0.7489 0.9985 0.2430", "Zr": "0.8742 0.2453 0.7208; 0.3742 0.2453 0.7208; 0.1251 0.7477 0.7206; 0.6251 0.7477 0.7206; 0.3740 0.7356 0.6377; 0.8740 0.7356 0.6377; 0.1211 0.2540 0.6369; 0.6211 0.2540 0.6369; 0.1411 0.7963 0.5525; 0.6411 0.7963 0.5525; 0.3635 0.2277 0.5374; 0.8635 0.2277 0.5374; 0.3635 0.7276 0.4626; 0.8635 0.7276 0.4626; 0.1411 0.2963 0.4475; 0.6411 0.2963 0.4475; 0.6210 0.7540 0.3631; 0.1210 0.7540 0.3631; 0.3739 0.2355 0.3623; 0.8739 0.2355 0.3623; 0.1251 0.2475 0.2794; 0.6251 0.2475 0.2794; 0.3742 0.7452 0.2792; 0.8742 0.7452 0.2792"}}, "run_times": ["a crystal's r²SCAN+rVV10 relaxation in VASP, with steps from PET-MAD, 10 runs (12 to 24 atoms): 274 to 1,537 s each on 16 vCPUs (AMD EPYC, Intel Xeon).", "a search of the faces with the learned potential PET-MAD, 4 runs (36 to 72 atoms): 97 to 320 s each on 16 vCPUs (AMD EPYC, Intel Xeon).", "a film's r²SCAN+rVV10 relaxation in VASP, with steps from PET-MAD, 2 runs (36 to 72 atoms): 477 to 833 s each on 16 vCPUs (AMD EPYC, Intel Xeon).", "relaxations with the learned potential PET-MAD, 2 runs (36 atoms): 33 to 37 s each on 8 vCPUs (AMD EPYC).", "a film's single points in VASP, in r²SCAN+rVV10, r²SCAN, PBEsol and the LDA, with Bader's charges by critic2 (72 atoms): 1,723 s on 16 vCPUs (Intel Xeon).", "a film's one-shot HSE06 single point in VASP, after one in r²SCAN+rVV10 (72 atoms): 2,314 s on 16 vCPUs (AMD EPYC).", "a film's HSE06 single point in VASP, after one in r²SCAN+rVV10 (72 atoms): 4,757 s on 32 vCPUs (Intel Xeon).", "a crystal's single points in VASP, in r²SCAN+rVV10, r²SCAN, PBEsol and the LDA, with Bader's charges by critic2 (24 atoms): 297 s on 8 vCPUs (AMD EPYC).", "a crystal's one-shot HSE06 single point in VASP, after one in r²SCAN+rVV10 (24 atoms): 106 s on 16 vCPUs (Intel Xeon).", "a crystal's HSE06 single point in VASP, after one in r²SCAN+rVV10, 2 runs (12 to 24 atoms): 1,033 to 1,148 s each on 32 vCPUs (AMD EPYC).", "a crystal's single points in VASP, in r²SCAN+rVV10, r²SCAN, PBEsol and the LDA, with Bader's charges by critic2 (12 atoms): 179 s on 16 vCPUs (AMD EPYC).", "a crystal's one-shot HSE06 single point in VASP, after one in r²SCAN+rVV10 (12 atoms): 197 s on 8 vCPUs (AMD EPYC).", "a crystal's r²SCAN+rVV10 relaxation in VASP, with steps from PET-MAD, 2 runs (12 atoms): 330 to 446 s each on 8 vCPUs (Intel Xeon)."]}